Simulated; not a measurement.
{"formula": "La6Sb3P2Se", "space_group": "C2/m", "property": "Mössbauer parameters", "of": {"nucleus": "121Sb"}, "method": {"name": "r²SCAN+rVV10", "program": "dft", "known_error": "In our tests its isomer shifts missed 16 measured ones by 0.5 mm/s on average, and its quadrupole couplings missed 83 measured ones of various elements, three of them Sb's, by 10% in the median."}, "notes": ["The parameters are for atoms at rest. Velocities are for the γ ray of 37.13 keV. The coupling is eQVzz, for the ground level's tabulated quadrupole moment Q of −543 mb (Stone, IAEA, INDC(NDS)-0833, 2021). A site's number counts its element's sites in the structure's order.", "The isomer shift is against InSb, from the density at the nucleus by a straight line that is fitted to the measured shifts of 16 sites. In our tests that line put InSb itself at +0.47 mm/s, and not at zero. How well it ranks similar crystals hasn't been tested.", "Spin–orbit coupling is left out, which can move the gradients at and beside Sb. In our tests it moved some heavy elements' by next to nothing, and Bi's in Bi₂Se₃ by over half.", "Where the asymmetry is near 1, the signs and Vzz's axis say little."], "structure": {"cell": {"a": 19.401, "b": 4.443, "c": 8.914, "beta": 103.4}, "sites": [["La", "4i", 0.1666, 0, 0.5981], ["La", "4i", 0.1715, 0, 0.0725], ["La", "4i", 0.4938, 0, 0.2509], ["Sb", "2a", 0, 0, 0], ["Sb", "4i", 0.3358, 0, 0.6663], ["P", "4i", 0.3335, 0, 0.1675], ["Se", "2c", 0, 0, 0.5]], "relaxed_in": "r²SCAN+rVV10", "starting_structure": "a calculated one from the Alexandria database"}, "values": {"sites": {"Sb1": {"isomer_shift_mm_per_s": 1.08, "quadrupole_coupling_mm_per_s": 0.75, "Vzz_1e21_V_per_m2": -1.71, "asymmetry": 0.85, "Vzz_axis": "along b"}, "Sb2": {"isomer_shift_mm_per_s": 1.05, "quadrupole_coupling_mm_per_s": 0.57, "Vzz_1e21_V_per_m2": -1.3, "asymmetry": 0.73, "Vzz_axis": "at 28° to its shortest bond (to La)"}}, "mean_isomer_shift_mm_per_s": 1.06}, "ground_state": {"method": "r²SCAN+rVV10", "program": "dft", "energy_above_hull_meV_per_atom": 32, "magnetic_order": "none"}, "notes_on_the_results": {"notes": ["By Löwdin's projections, Sb1's valence shell holds 1.52 s and 3.87 p electrons, of which the p orbital along the axis of Vzz holds 1.29 electrons, and the two across it 1.29 each on average; Sb2's valence shell holds 1.53 s and 3.89 p electrons, of which the p orbital along the axis of Vzz holds 1.30 electrons, and the two across it 1.30 each on average. These counts move charge from anions to cations, so they compare only between sites with like neighbours, and to about 0.03 electron. In our tests an imbalance of under 0.2 electron followed the gradient poorly. In a few test crystals an s electron was worth about −19 mm/s of shift, and a p electron +1."]}, "run_times": {"this_property": ["r²SCAN+rVV10 single point with electric field gradients, 2 runs (12 atoms): 23 s (270 k-points) and 47 s (525 k-points) on 16 vCPUs (AMD EPYC).", "r²SCAN+rVV10 single point (12 atoms, 270 k-points): 34 s on 16 vCPUs (AMD EPYC).", "Together these used 28 vCPU-minutes."]}}